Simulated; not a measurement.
{"material": "a partly or wholly ordered cell of Ni₅₂Ir₃₉Ta₉", "nominal_atomic_percent": {"Ir": 39.0, "Ni": 52.0, "Ta": 9.0}, "how_its_cells_were_made": "The learned potential PET-MAD-S 1.6 cooled 6 melts of about 100 atoms (starting temperature 2000 to 2500 K) at 17 to 58 K/ps, with its pressure corrected to DFT's, to 45% of their starting temperature, and then to 300 K in a few ps. VASP, in r²SCAN at one k-point, without spin, then relaxed each glass's atoms and volume at 0 K. So fast a quench leaves more disorder than a real glass has, and the composition may really crystallise or unmix.", "caution": "Some of these results are doubtful; see the notes after them.", "cell": "Number 1 of 4.", "atoms_in_the_cell": {"Ir": 39, "Ni": 52, "Ta": 9}, "structure": {"method": "A learned potential's quench, relaxed in r²SCAN by VASP.", "cubic_cell_side_angstrom": 10.896, "positions_angstrom": {"Ir": [[2.32, 6.56, 5.48], [0.9, 8.46, 8.94], [4.5, 2.22, 5.26], [0.77, 7.2, 1.27], [2.87, 9.0, 7.0], [7.61, 5.33, 4.15], [3.09, 1.64, 9.1], [5.49, 3.31, 0.98], [4.22, 5.48, 0.12], [9.67, 6.74, 2.99], [10.66, 5.73, 5.24], [7.81, 7.51, 1.28], [6.66, 7.49, 5.16], [7.63, 1.99, 7.95], [4.08, 8.41, 4.6], [7.4, 1.62, 1.39], [3.04, 4.2, 4.65], [5.88, 5.98, 2.13], [5.43, 10.85, 1.87], [0.33, 1.02, 6.1], [10.18, 10.21, 9.98], [6.88, 5.39, 10.62], [0.3, 9.28, 6.57], [9.52, 5.5, 0.64], [5.79, 1.35, 10.08], [1.31, 5.44, 3.15], [7.92, 9.68, 5.96], [10.14, 10.16, 4.39], [4.76, 4.64, 6.7], [2.9, 9.49, 2.62], [8.69, 6.35, 9.01], [10.36, 1.86, 3.76], [10.03, 9.17, 1.86], [0.96, 0.21, 2.35], [2.54, 4.39, 9.15], [9.64, 4.13, 8.04], [0.06, 3.49, 10.39], [0.98, 1.14, 10.73], [2.13, 1.69, 4.26]], "Ni": [[3.91, 8.94, 0.49], [10.68, 6.89, 7.31], [9.61, 2.97, 1.51], [9.25, 8.66, 8.07], [8.4, 5.85, 6.49], [6.37, 0.7, 5.97], [1.14, 4.93, 7.16], [6.2, 9.9, 4.17], [4.13, 0.07, 4.21], [5.64, 3.83, 3.58], [9.93, 4.31, 3.32], [1.35, 9.46, 0.46], [8.13, 8.73, 3.46], [4.78, 6.01, 4.39], [1.01, 0.16, 8.31], [8.07, 0.42, 10.12], [7.65, 4.21, 1.88], [5.66, 7.54, 10.83], [4.58, 7.11, 6.66], [2.76, 9.96, 9.51], [7.08, 4.65, 8.12], [8.25, 0.32, 3.31], [9.39, 7.82, 5.38], [2.59, 6.67, 8.01], [2.85, 3.1, 6.93], [2.63, 7.25, 10.39], [9.69, 0.66, 1.15], [4.4, 8.34, 8.89], [9.33, 3.63, 5.64], [6.98, 10.35, 8.21], [8.08, 2.77, 3.66], [7.78, 8.69, 9.98], [5.59, 8.44, 2.38], [6.18, 1.43, 3.69], [2.91, 0.67, 6.72], [5.77, 9.84, 10.32], [9.91, 1.68, 9.06], [3.06, 3.0, 0.32], [1.93, 10.18, 4.88], [3.56, 4.41, 2.3], [5.38, 9.43, 6.5], [5.08, 6.12, 8.74], [0.8, 3.43, 5.34], [9.38, 0.06, 7.56], [4.02, 2.07, 2.59], [4.59, 10.66, 8.3], [5.1, 1.89, 7.56], [1.8, 5.05, 0.66], [9.91, 7.88, 10.57], [0.88, 2.63, 8.05], [7.64, 9.97, 1.23], [8.66, 1.29, 5.64]], "Ta": [[0.8, 8.1, 3.97], [5.06, 3.64, 9.25], [6.86, 3.4, 5.89], [3.33, 0.52, 0.65], [8.23, 3.2, 10.23], [0.44, 5.95, 9.56], [1.25, 2.91, 2.09], [3.35, 6.98, 2.22], [6.84, 7.73, 7.77]]}}, "density": {"method": "The volume that VASP's r²SCAN gave after the learned potential's quench.", "known_error": "Against 31 measured amorphous metals it was 3% high on average, and its root-mean-square error in a change was 9%.", "g_per_cm3": 15.6}, "resistivity": {"method": "Calculated by the Kubo–Greenwood formula, in r²SCAN without spin, by our plane-wave PAW DFT code, at 500 eV on a shifted 3×3×3 mesh. The formula's delta function is broadened to a half-width of 0.1 eV at 1/e of its height. The conductivity is averaged over the axes. The structure is VASP's relaxed one, with no thermal motion, so the temperature enters only by the Fermi function. Spin–orbit coupling, localisation beyond the cell, and a real sample's impurities, voids and surfaces are left out.", "known_error": "It narrowly missed our bar on 93 measured amorphous metals with under 40% of Mn, Fe and Co. It was about 10% low on average, and the root-mean-square error of the logarithm was 26% (32% among films), against 53% for one constant. By a split made afterwards, the 71 that are based on transition metals give 21% against 28%, with 83% of clearly different pairs in the right order, where our bar is 85%. All ten that measure over 300 µΩ cm came out at 0.4 to 0.7 of that. Only one of the 93 held nitrogen, and none was a boride or phosphide of an early transition metal.", "at_300_k_microohm_cm": 100.0, "at_other_broadenings_microohm_cm": {"0.05 eV": 101.0, "0.2 eV": 99.1, "0.4 eV": 97.3}, "notes_on_the_results": {"cautions": ["Among the checked alloys that were calculated at 100 to 200 µΩ cm, one constant did as well as this method (22%), so a small difference from another such alloy may not be real."]}}, "density_of_states": {"method": "Our sums over the same levels, in r²SCAN without spin, by our plane-wave PAW DFT code, each broadened by exp(−x²/s²) with s = 0.15 eV, and counting both spins.", "known_error": "It wasn't checked against measurements. A measured Sommerfeld coefficient is larger than the bare one, by the electrons' coupling to vibrations and spins.", "at_the_fermi_level_per_ev_and_atom": 1.2}, "notes_on_the_results": {"caution": ["This cell is ordered, wholly or in part, by the strength of its Bragg reflections. So its values needn't be a glass's, and the glass's means leave it out."]}, "run_times": ["r²SCAN ground state and Kubo–Greenwood sums in our DFT code (100 atoms): 332 s on 16 vCPUs (AMD EPYC)."]}